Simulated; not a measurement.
{"formula": "Ba3Co(CN)3", "space_group": "P6_3/m", "property": "elastic stiffness", "method": {"name": "r²SCAN, from the stresses under strains of about 1% with the atoms relaxed, at 0 K", "program": "dft", "known_error": "In our tests of r²SCAN on semiconductors and insulators without moments, the bulk modulus was typically 6% from the measured one (167 crystals), and the shear modulus 4%, mostly too high (57)."}, "notes": ["The constants are the independent ones, in Voigt's notation, with x along a and y in the plane of a and b.", "The first three moduli are a polycrystal's, as Hill's means of Reuss's and Voigt's bounds, and they give the sound speeds and the Debye temperature. The hydrostatic bulk modulus is a single crystal's, in the limit of zero pressure. The minimum conductivity is Cahill's estimate of what vibrations alone would carry in the same solid fully disordered, at high temperature, and isn't the crystal's.", "An elastically stable crystal can still have unstable vibrations."], "structure": {"cell": {"a": 9.069, "c": 5.775}, "sites": [["Ba", "6h", 0.3775, 0.0691, 0.25], ["Co", "2c", "1/3", "2/3", 0.25], ["C", "6h", 0.156, 0.6941, 0.25], ["N", "6h", 0.0317, 0.7155, 0.25]], "relaxed_in": "r²SCAN", "starting_structure": "a calculated one from the Materials Project"}, "values": {"bulk_modulus_GPa": 55.6, "shear_modulus_GPa": 25.2, "young_modulus_GPa": 65.6, "poisson_ratio": 0.3, "elastically_stable": true, "elastic_constants_GPa": {"C11": 102, "C12": 47.2, "C13": 20.6, "C33": 120, "C44": 15.9}, "density_g_per_cm3": 4.43, "hydrostatic_bulk_modulus_GPa": 55.6, "bulk_modulus_bounds_GPa": [55.6, 55.6], "shear_modulus_bounds_GPa": [22.9, 27.5], "universal_anisotropy_index": 1.0, "bulk_over_shear_modulus": 2.21, "young_moduli_along_x_y_z_GPa": [78.7, 78.7, 115], "linear_compressibilities_along_x_y_z_per_TPa": [5.84, 5.84, 6.32], "longitudinal_sound_speed_km_per_s": 4.49, "transverse_sound_speed_km_per_s": 2.38, "mean_sound_speed_km_per_s": 2.66, "debye_temperature_K": 289, "minimum_lattice_thermal_conductivity_W_per_m_K": 0.69}, "ground_state": {"method": "r²SCAN", "program": "dft", "energy_above_hull_meV_per_atom": 0, "magnetic_order": "none"}, "notes_on_the_results": {"notes": ["The remaining notes are on the crystal's structure and ground state.", "At its size, the gap in r²SCAN is typically 20 to 40% too narrow, by our tests, and can be under half the real one."]}, "run_times": {"this_property": ["r²SCAN relaxation in a fixed cell for the elastic constants, 4 runs (20 atoms, 175 k-points): from 3 s (4 steps) to 6 s (5 steps) on one H100 GPU, summing to 19 s.", "r²SCAN relaxation in a fixed cell for the elastic constants (20 atoms, 175 k-points, 2 steps): 9 s on 16 vCPUs (AMD EPYC).", "r²SCAN single point for the elastic constants (20 atoms, 175 k-points): 23 s on 4 vCPUs (AMD EPYC).", "Together these used 3.9 vCPU-minutes and 19 s of an H100."]}}